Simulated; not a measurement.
{"formula": "Ca6Co5O15", "space_group": "C2", "property": "magnetic ordering temperature, exchange couplings and magnons", "method": {"name": "r²SCAN+U (U = 2.3 eV on Co) fit to collinear orders' energies, with a classical Monte Carlo", "program": "The DFT code and UppASD 6.0.2", "known_error": "On oxides and fluorides with a U it was mostly too low, and came within a quarter of the measured ordering temperature for 7 of 9 in our first test but only 1 of 11 in a second, where it gave 0.1 to 2 times the measured one, and it was far too high for a ferromagnetic iodide."}, "notes": ["These values belong to the calculated collinear order, which may well not be the real one, and another order would have others.", "The couplings are from the energies of collinear orders, with the relaxed crystal held. 25 runs were made, in cells of up to 52 atoms. The k-meshes have 16 to 32 points.", "The Curie–Weiss temperature is much rougher than an ordering temperature, and can have the wrong sign where couplings compete.", "A coupling's neighbours are the number of such pairs that an atom of its first site has, on average.", "With the same couplings, quantum spins S would have mean-field and Curie–Weiss temperatures (S + 1)/S times as large as these classical ones.", "With a U the couplings and magnons may still be too strong. Classical spins order too low, which can hide that in the temperature.", "An element's sites are numbered as they come in the structure.", "The remaining notes are on the crystal's structure and ground state.", "In our tests on oxides, the gap in r²SCAN with a U missed measured ones by 0.5 eV on average, and was about as often too wide as too narrow.", "r²SCAN+U can choose the wrong magnetic order, or give one to a crystal that really has none.", "With a U, an order of the d orbitals can distort a crystal far more than it really does."], "caution": "Some of these results are doubtful; see the notes after them.", "values": {"curie_temperature_K": null, "mean_field_temperature_K": null, "curie_weiss_temperature_K": -19, "model_keeps_the_order": null, "magnon_bandwidth_meV": null, "mean_spins_with_what_they_induce_μB": {"Co1": 1.0, "Co3": 1.0}, "chief_couplings": [{"pair": "Co1–Co3", "distance_Å": 2.47, "neighbours": 2, "spins": "opposed", "J_meV": -2.93}, {"pair": "Co1–Co3", "distance_Å": 5.46, "neighbours": 2, "spins": "opposed", "J_meV": -0.16}, {"pair": "Co3–Co3", "distance_Å": 4.93, "neighbours": 1, "spins": "parallel", "J_meV": -0.94}, {"pair": "Co3–Co3", "distance_Å": 5.29, "neighbours": 2, "spins": "parallel", "J_meV": -0.12}, {"pair": "Co3–Co3", "distance_Å": 6.18, "neighbours": 2, "spins": "parallel", "J_meV": -0.04}]}, "structure": {"cell": {"a": 9.75, "b": 9.067, "c": 6.657, "beta": 95.07}, "sites": [["Ca", "2a", 0, 0, 0], ["Ca", "2b", 0, 0.8336, 0.5], ["Ca", "4c", 0.1503, 0.2978, 0.809], ["Ca", "4c", 0.1806, 0.4646, 0.3554], ["Co", "2a", 0, 0.6395, 0], ["Co", "4c", 0.0994, 0.1443, 0.4], ["Co", "4c", 0.202, 0.6432, 0.8017], ["O", "2b", 0, 0.3052, 0.5], ["O", "4c", 0.0388, 0.5289, 0.7813], ["O", "4c", 0.0737, 0.7903, 0.8432], ["O", "4c", 0.08, 0.0628, 0.6605], ["O", "4c", 0.1224, 0.2378, 0.1479], ["O", "4c", 0.1917, 0.6127, 0.0712], ["O", "4c", 0.194, 0.9846, 0.2818], ["O", "4c", 0.2156, 0.7125, 0.5341]], "relaxed_in": "r²SCAN+U (U = 2.3 eV on Co)", "starting_structure": "a guess, made by putting other elements into another crystal's structure, and relaxing or resizing it with learned potentials"}, "ground_state": {"method": "r²SCAN+U", "program": "dft", "energy_above_hull_meV_per_atom": 35, "magnetic_order": "ferrimagnetic", "kind_of_order_is_decided_in_this_method": false}, "notes_on_the_results": {"notes": ["They are fitted to E = −Σ J e·e over pairs of unit vectors, so a positive J favours parallel spins. There are 15 couplings, out to 7.3 Å, which take in those of longer bonds. Of the couplings, 10 are too small to tell from none, and taken as none. The fit misses the energies by 0.05 meV per spin, where those energies span 4.2 meV per spin. With only 7 of the couplings it misses by 0.06, so the others may be standing in for something else, and the results are rough.", "All of one atom's couplings add up to: Co1 +6.18, Co3 +1.82 meV. In such a sum each counts as positive where it favours this order. In the model, parallel spins lie 4.1 meV per spin above this order, with the structure held.", "Cooled in UppASD, the model ends in another collinear order, 0.06 meV per spin below this order. That gain is 3.3% of the cooled state's energy. In that state the Co3–Co3 pairs at 6.18 Å that are parallel in this order have a mean cosine of −1.00. The gain is under twice what the fit misses its own energies by, so it doesn't show which state is really lower.", "In a classical Monte Carlo (UppASD) the cooled state orders at 0.90 K, against 15 K in mean field. Since that state isn't the collinear order that was calculated, neither of its temperatures is given as a value. In a ferrimagnet the Curie–Weiss temperature describes only the susceptibility far above the transition, and says little about the transition itself.", "The remaining notes are on the crystal's structure and ground state.", "The crystal's relaxation began in space group R32 with 26 atoms in the primitive cell, and didn't keep that symmetry.", "The magnetic order is undecided, since the lowest states are too close to rank with confidence."]}, "run_times": {"this_property": ["r²SCAN+U single point, 2 runs (26 atoms, 32 k-points, spin-polarised): 41 to 55 s each on 4 vCPUs (AMD EPYC).", "r²SCAN+U single point, 23 runs (spin-polarised): from 20 s to 91 s (both of those: 52 atoms, 16 k-points) on 16 vCPUs, summing to 16 min.", "UppASD, classical Heisenberg Monte Carlo temperature scan with the model's ground state (3 spins and 9 couplings per cell, supercells of some thousands of spins): 23 s on 16 vCPUs (Intel Xeon).", "Together these used 4.4 vCPU-hours."]}}